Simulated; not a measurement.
{"formula": "Y6NpO12", "space_group": "R-3", "property": "refractive index and optical absorption", "method": {"name": "r²SCAN by independent particles, moved to HSE06's gap, without excitons, local fields, phonons or spin–orbit coupling", "program": "dft", "known_error": "We have no test on magnets, and in our tests on 54 other crystals with direct gaps over 1.2 eV, it missed the refractive index measured below the gap by 3% on average."}, "notes": ["In a magnet one shift for all transitions is crude, and those within an ion's own shell, which colour many such crystals, are missing. With Np, spin–orbit coupling could lower the edge by anything from almost nothing to about 1.2 eV, and no value from this spectrum is corrected for that. If p, d or f levels of Np form a band edge, spin–orbit coupling mixes them, which can brighten a weak or forbidden transition, though not one that parity forbids. r²SCAN misplaces the f levels of Np, so the transitions from or to them are unreliable.", "Spin–orbit coupling, which is left out, splits a partly filled f shell, and may change the gap and this spectrum markedly.", "The onsets share the error of HSE06's gap. We have no test on such magnets, and in our tests on four magnetic dioxides of actinides HSE06 missed the measured gap by 0.3 eV on average.", "Coordinates of k are in the reciprocal axes of the conventional cell.", "The remaining notes are on the crystal's structure and ground state.", "A partly filled 5f shell has several states in r²SCAN, and a calculation can end in one that is up to 0.1 eV per atom above the lowest, with another gap and another ranking of the magnetic orders.", "The ground state's moments on neptunium are the spins alone, without the orbital moments that spin–orbit coupling brings. The real moments on neptunium, and their order, may be quite different, or they may vanish.", "r²SCAN puts the filled 5f levels of neptunium too high and the empty ones too low, so the real gap may be much wider than r²SCAN's, as it was by 1.5 to 2 eV in our tests of three dioxides.", "With spin–orbit coupling a gap in r²SCAN is usually too narrow, so it needn't be nearer the real one than the gap without.", "r²SCAN can choose the wrong magnetic order, or give one to a crystal that really has none."], "caution": "The crystal's structure or ground state is in some doubt; see the notes after the results.", "values": {"refractive_index_at_long_wavelengths": 1.97, "electronic_permittivity": 3.88, "refractive_index_at_589_nm": 2.01, "refractive_index_at_589_nm_by_polarisation": {"across c": 2.03, "along c": 1.97}, "birefringence_at_long_wavelengths": 0.052, "birefringence_at_589_nm": 0.056, "abbe_number": 36, "onset_of_direct_absorption_at_1_per_μm_eV": 4.44, "onset_above_band_gap_eV": 0.53, "onset_of_direct_absorption_at_10_per_μm_eV": 4.85, "direct_absorption_at_589_nm_per_μm": 0, "efficiency_of_an_ideal_solar_cell_0.5_μm_thick_by_direct_absorption_percent": 0.0}, "structure": {"cell": {"a": 9.913, "c": 9.384}, "sites": [["Y", "18f", 0.0384, 0.2517, 0.6418], ["Np", "3a", 0, 0, 0], ["O", "18f", 0.0304, 0.2213, 0.3985], ["O", "18f", 0.0372, 0.1949, 0.887]], "relaxed_in": "r²SCAN", "starting_structure": "a calculated one from the Alexandria database"}, "ground_state": {"method": "r²SCAN", "program": "dft", "energy_above_hull_meV_per_atom": 0, "magnetic_order": "ferromagnetic", "kind_of_order_is_decided_in_this_method": false}, "notes_on_the_results": {"notes": ["Every transition is moved up by 1.67 eV, which makes the least direct gap 3.92 eV, as in HSE06. That is also its band gap, to within 0.02 eV.", "The transition across r²SCAN's least direct gap, at a point near k = (0.46, −0.06, 0.19), is forbidden or nearly so: its Kane energy 2|p|²/m is under 0.01 eV. No transition at that point up to 3.0 eV higher has a mean Kane energy of 1 eV.", "Direct absorption that is under 1 per μm, but can still matter in a thick piece, begins at the least direct gap of 3.92 eV.", "The polarisations' onsets lie close together: their spread, from where one reaches 1 per μm to where all do, is 0.05 eV.", "Up to 11 eV, the mean ε₂, smoothed by 0.1 eV, has peaks of 2.0 at 5.5 eV and 4.7 at 8.9 eV.", "The remaining notes are on the crystal's structure and ground state.", "The magnetic order is undecided, since the lowest states are too close to rank with confidence."]}, "run_times": {"this_property": ["HSE06 single point with band energies, 3 runs (19 atoms, 54 k-points, spin-polarised): from 3.2 min (bands at 3 k-points) to 3.5 min (bands at 1 k-point) on 16 vCPUs, summing to 9.9 min.", "PBEsol+U single point, 2 runs (19 atoms, 3×3×3 k-mesh, spin-polarised): 13 to 15 s each on 4 vCPUs (Intel Xeon).", "PBEsol+U search for the lowest filling of the orbitals (19 atoms, 3×3×3 k-mesh, spin-polarised, light settings): 5.0 min on 4 vCPUs (Intel Xeon).", "r²SCAN single point with independent-particle optics, 2 runs (19 atoms, 160 k-points, spin-polarised): 53 s (1 k-point for the optics, 70 empty bands) and 8.2 min (100 empty bands, k·p interpolation between the k-points) on 16 vCPUs (Intel Xeon).", "Together these used 5.4 vCPU-hours."]}}